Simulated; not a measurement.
{"formula": "Au4Zn3", "space_group": "I4/mmm", "property": "optical response and colour of a metal", "method": {"name": "r²SCAN", "program": "dft", "known_error": "In our tests on 21 metals, its reflectance near 633 nm missed the measured one by 4 percentage points in the median, but by 19 to 28 in copper, TiN and AuAl₂, and in an earlier test by 38 in VN."}, "notes": ["The spectrum is that of independent particles, without local fields or spin–orbit coupling. The free electrons' damping isn't calculated, but taken as 0.1 eV. The transitions between bands are smeared by 0.1 eV, and their lifetimes, which would smooth peaks and dips, are left out.", "A reflectance is a flat surface's at normal incidence, and the colour is that of its mirror reflection in daylight. They and ε are means over polarisations. The film is free-standing and has that mean ε, and the sunlight is AM1.5G. The sphere is far smaller than the wavelength, and a value for a range is a mean over photon energy.", "r²SCAN puts the filled d bands of Au too high, so any transitions from them begin too low, in a true metal by some tenths of an eV.", "The lowest plasmon is taken as the first energy at which ε₁ rises through zero with an ε₂ under 2, or under 5 if that zero is sharp."], "caution": "The crystal's structure or ground state is in some doubt; see the notes after the results.", "structure": {"cell": {"a": 3.398, "c": 19.732}, "sites": [["Au", "4e", 0, 0, 0.1547], ["Au", "4e", 0, 0, 0.4302], ["Zn", "2a", 0, 0, 0], ["Zn", "4e", 0, 0, 0.2884]], "relaxed_in": "r²SCAN", "starting_structure": "a calculated one from the Alexandria database"}, "values": {"unscreened_plasma_energy_of_free_electrons_eV": 7.65, "least_unscreened_plasma_energy_over_polarisations_eV": 7.03, "polarisation_of_plasmon_and_onset": "across c", "lowest_plasmon_eV": null, "interband_onset_eV": null, "reflectance_percent": {"450 nm": 68, "550 nm": 77, "633 nm": 85, "650 nm": 86}, "permittivity_at_633_nm": {"ε1": -20, "ε2": 8.4}, "interband_ε2": {"0.5 eV": 104, "0.75 eV": 64, "1 eV": 42, "1.25 eV": 29, "1.5 eV": 16, "2 eV": 7.4, "3 eV": 5.1, "5 eV": 4.5}, "plasmonic_quality_−ε1/ε2_at_633_nm": 2.3, "colour_CIELAB": {"L*": 91, "a*": -1, "b*": 9, "C*": 9}, "sunlight_absorbed_by_an_opaque_piece_percent": 18, "daylight_through_a_10_nm_film_percent": 33, "width_of_hyperbolic_range_eV": 0.0, "absorption_of_a_small_sphere_in_water_um2_per_um3": {"400 to 700 nm": 23, "700 to 1350 nm": 1.6}, "mean_interband_ε2_from_800_to_2500_nm": 46}, "ground_state": {"method": "r²SCAN", "program": "dft", "energy_above_hull_meV_per_atom": 40, "magnetic_order": "none"}, "notes_on_the_results": {"notes": ["The free electrons' plasma energy is 7.65 eV (7.9 across c and 7.0 along c). The plasmon is given for light polarised across c, where the crystal conducts best. That polarisation's ε₁ first rises through zero at 7.51 eV, but with an ε₂ of 3.0 that is too damped to count as a plasmon. With such a loss a zero counts only if its width is under a fifth of its energy, and this one's width is 6.79 eV. That polarisation has no plasmon up to 22 eV.", "Up to 8 eV, the mean ε₂ of the transitions between bands has a local peak of 8.1 at 3.6 eV. For light polarised across c, the ε₂ of the transitions between bands is already over 1 at 0.3 eV, the lowest energy that is looked at, so no onset is given.", "At 633 nm, depending on the polarisation, it reflects 82% across c and 90% along c, a contrast of 8 points.", "Between 0.5 and 5 eV, a small sphere of it in water absorbs with its most prominent peak at 2.76 eV, where its cross-section for each volume is 51 μm² per μm³ and ε is −3.4 + 2.8i for the polarisation that absorbs most. By 5 eV that cross-section has risen further, to 108. The sphere's plasmon needs ε₁ near −3.5 and a small ε₂.", "From 6.29 eV to 7.25 eV, ε₁ is negative for one polarisation and positive for another, and that is the widest of several such stretches. But to count as hyperbolic it has to be larger in size than ε₂ in both, and no such range is 0.05 eV wide. Within that stretch it comes nearest at 6.60 eV, where ε is −0.56 + 3.3i across c and 0.65 + 3.7i along c.", "The remaining notes are on the crystal's structure and ground state.", "Another structure of this formula, one from Alexandria in space group R-3, lies 25 meV per atom below the crystal."]}, "run_times": {"this_property": ["r²SCAN single point with independent-particle optics (7 atoms, 675 k-points, 93 bands, k·p interpolation between the k-points): 39 s on 4 vCPUs (Intel Xeon)."]}}